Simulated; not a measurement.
{"formula": "Li3TbDy2Se6", "space_group": "C2/m", "property": "relaxed structure and formation energy", "method": {"name": "r²SCAN", "program": "our DFT code", "known_error": "On compounds of trivalent lanthanides with 4f in the core in our tests, it missed measured volumes by 1.5% and five formation enthalpies by 0.1 eV per atom on average. Its competing phases and elements may have used any of our builds. Put on one zero, their energies agreed within 0.13 meV per atom in nine of ten, but about one magnetic run in fifty ended in another state."}, "notes": ["A learned potential took the relaxation's first steps, and DFT finished it. No distortion of lower symmetry was looked for, except any that an order of spins or orbitals brings, so the crystal may be unstable against one.", "The hull is built from a list of measured and predicted phases of these elements, in the same method. Most of those were relaxed by a learned potential and then loosely by DFT, which in a few left the potential's cell as it was.", "A label such as Li1 counts that element's sites, in the structure's order.", "The formation energy is relative to bcc Li, hcp Tb (taken without spin, though weak 5d moments would lower that metal by about 20 meV per atom in r²SCAN with 4f frozen), hcp Dy (taken without spin, though weak 5d moments would lower that metal by about 20 meV per atom in r²SCAN with 4f frozen) and trigonal Se.", "Our list of phases has no other structure of this formula, so none was compared.", "Tb and Dy are calculated as trivalent, with their 4f electrons held in the core, so those moments and levels are left out. Their PAW files are pslibrary's, regenerated with an added f projector that was set by agreement with VASP.", "Holding 4f in the core leaves false steps in formation energy from one lanthanide to the next. The energy above the hull mostly cancels these steps. A frozen 4f shell overstates the lanthanides' contraction. In our r²SCAN tests against measured cells, insulators' volumes were typically 2% too large with Pr or Nd and 1 to 2% too small with Dy to Tm, against 0.5% too large with Y, La or Lu.", "The gap in r²SCAN is typically 20 to 30% too narrow, by our tests."], "structure": {"cell": {"a": 7.034, "b": 12.183, "c": 6.9, "beta": 109.87}, "sites": [["Li", "2a", 0, 0, 0], ["Li", "4g", 0, 0.333, 0], ["Tb", "2d", 0, 0.5, 0.5], ["Dy", "4h", 0, 0.1666, 0.5], ["Se", "4i", 0.2494, 0, 0.7517], ["Se", "8j", 0.2489, 0.1673, 0.2485]], "relaxed_in": "r²SCAN", "before_relaxation": {"source": "a calculated one from the Alexandria database", "space_group": "C2/m", "cell": {"a": 7.059, "b": 12.227, "c": 6.912, "beta": 109.91}, "sites": [["Li", "2a", 0, 0, 0], ["Li", "4g", 0, 0.3331, 0], ["Tb", "2d", 0, 0.5, 0.5], ["Dy", "4h", 0, 0.1666, 0.5], ["Se", "4i", 0.2501, 0, 0.7536], ["Se", "8j", 0.2483, 0.1672, 0.2466]]}}, "values": {"formation_energy_eV_per_atom": -1.963, "energy_above_hull_meV_per_atom": 0, "band_gap_eV": 1.94, "gap_is_direct": false, "least_direct_gap_eV": 2.51, "density_g_per_cm3": 5.84, "volume_Å3_per_atom": 23.17, "magnetic_order_without_4f_moments": "none", "dimensions_of_bonding": 3, "is_polar": false, "nearest_neighbours_Å": {"Li–Se": 2.84, "Dy–Se": 2.85, "Tb–Se": 2.86}, "neighbours": {"Li1": "6 Se (2 at 2.84 and 4 at 2.85 Å) [LiSe₆ octahedron]", "Li2": "6 Se (2 at 2.84 and 4 at 2.85 Å) [LiSe₆ octahedron]", "Tb": "6 Se at 2.86 Å [TbSe₆ octahedron]", "Dy": "6 Se at 2.85 Å [DySe₆ octahedron]", "Se1": "3 Li (1 at 2.84 and 2 at 2.85 Å), 2 Dy at 2.85 Å and 1 Tb at 2.86 Å", "Se2": "3 Li (1 at 2.84 and 2 at 2.85 Å), 2 Dy at 2.85 Å and 1 Tb at 2.86 Å"}, "lowest_mixture_of_other_formulas": [{"formula": "LiDySe2", "space_group": "R-3m", "share_of_atoms": 0.667, "formation_energy_eV_per_atom": -1.963, "structure_is_from": "the Materials Project"}, {"formula": "LiTbSe2", "space_group": "R-3m", "share_of_atoms": 0.333, "formation_energy_eV_per_atom": -1.961, "structure_is_from": "the Materials Project"}], "energy_above_that_mixture_meV_per_atom": 0}, "notes_on_the_results": {"notes": ["Through its 6 Se, each Li shares edges with 6 Li, 2 Tb and 4 Dy, and corners with 2 Tb and 4 Dy. Through its 6 Se, Tb shares edges with 6 Li and 6 Dy, and corners with 6 Li. Through its 6 Se, Dy shares edges with 6 Li, 3 Tb and 3 Dy, and corners with 6 Li.", "No moments survive from a start with parallel spins.", "The band gap is indirect, from a point near k = (0.09, 0, −0.03) to the zone-boundary point k = (0, 1, 0). The least direct gap lies at a point near k = (0.01, 0.75, 0). Here k is in the reciprocal axes of the conventional cell."]}, "run_times": {"relaxation_and_ground_state": ["The learned potential PET-OMat, first guess at the structure, which DFT may not use (12 atoms): 9 s on 4 vCPUs (Intel Xeon).", "Our DFT code, r²SCAN single point, 2 runs (12 atoms): 31 s (36 k-points, spin-polarised) and 35 s (135 k-points) on 4 vCPUs (Intel Xeon).", "Our DFT code, r²SCAN relaxation (12 atoms, 36 k-points, 6 steps): 26 s on 4 vCPUs (Intel Xeon).", "Our DFT code, r²SCAN single point with band energies (12 atoms, 36 k-points, bands at 65 k-points): 18 s on 16 vCPUs (Intel Xeon).", "Our DFT code, r²SCAN single point with band energies, 3 runs (12 atoms, 36 k-points): from 21 s (bands at 15 k-points) to 42 s (bands at 45 k-points) on 4 vCPUs (Intel Xeon), summing to 99 s.", "Together these used 18 vCPU-minutes."]}}